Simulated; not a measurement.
{"formula": "K2B2S7", "space_group": "C2/c", "property": "band gap", "method": {"name": "HSE06, without phonons or spin–orbit coupling, but for the values that name the coupling", "program": "dft", "known_error": "In our tests on 150 semiconductors to which it gave 1 to 4 eV, HSE06 missed the measured gap by 0.3 eV on average, and was up to about 1 eV too narrow in ionic ones."}, "notes": ["HSE06's band edges were sought on its k-mesh, at points where the ground state's bands lie at or near their edges, and where its own levels pointed to a narrower gap. So a place that symmetry doesn't fix is usually taken from those bands, and is only rough.", "Coordinates of k are in the reciprocal axes of the conventional cell."], "structure": {"cell": {"a": 14.943, "b": 6.846, "c": 11.811, "beta": 123.06}, "sites": [["K", "8f", 0.1012, 0.2307, 0.0228], ["B", "8f", 0.1164, 0.2756, 0.3512], ["S", "4e", 0, 0.4552, 0.25], ["S", "8f", 0.0773, 0.02, 0.2704], ["S", "8f", 0.1368, 0.2943, 0.5253], ["S", "8f", 0.2305, 0.3769, 0.3408]], "relaxed_in": "r²SCAN", "starting_structure": "a measured one from the Crystallography Open Database"}, "values": {"band_gap_eV": 3.73, "gap_type": "indirect", "valence_top_at": "Γ", "conduction_bottom_at": "near k = (1, 0.31, 0)", "least_direct_gap_eV": 3.84, "least_direct_gap_at": "near k = (1, 0.18, 0)", "band_gap_with_spin_orbit_eV": 3.73}, "ground_state": {"method": "r²SCAN", "program": "dft", "energy_above_hull_meV_per_atom": 0, "band_gap_eV": 2.89, "magnetic_order": "none"}, "notes_on_the_results": {"notes": ["Spin–orbit coupling doesn't change the gap in r²SCAN on this structure, and so is taken not to change HSE06's."]}, "run_times": {"this_property": ["HSE06 single point with band energies (22 atoms, 24 k-points, bands at 7 k-points): 48 s on 32 vCPUs (Intel Xeon).", "r²SCAN+SOC single point with band energies (22 atoms, 24 k-points, with a search for the band edges over many further k-points): 17 s on 16 vCPUs (AMD EPYC).", "Together these used 30 vCPU-minutes.", "Of these, the runs added for a study of the band edges with spin–orbit coupling (methods run: r²SCAN+SOC) used 4.5 vCPU-minutes.", "A calculation may also rest on runs that weren't added for it."]}}